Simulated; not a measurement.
{"formula": "KNaCe2Se4", "space_group": "P2/m", "property": "altermagnetism and spin splitting", "method": {"name": "r²SCAN+rVV10", "program": "dft", "known_error": "Its classing of a given order agreed with a second analysis for all 137 antiferromagnets in our tests, so it is as sure as the calculated order and structure."}, "notes": ["These values belong to the calculated collinear order, which may well not be the real one, and another order would have others.", "The remaining notes are on the crystal's structure and ground state.", "r²SCAN leaves the 4f electron of trivalent Ce at the Fermi level, which can make an insulator a metal. A partly filled 4f shell has several states in r²SCAN, and a calculation can end in one that is up to 0.1 eV per atom above the lowest.", "r²SCAN+rVV10 can choose the wrong magnetic order, or give one to a crystal that really has none."], "caution": "The crystal's structure or ground state is in some doubt; see the notes after the results.", "structure": {"cell": {"a": 7.521, "b": 4.341, "c": 7.653, "beta": 109.2}, "sites": [["K", "1a", 0, 0, 0], ["Na", "1e", 0.5, 0.5, 0], ["Ce", "1f", 0, 0.5, 0.5], ["Ce", "1g", 0.5, 0, 0.5], ["Se", "2m", 0.2461, 0, 0.7271], ["Se", "2n", 0.2622, 0.5, 0.2777]], "relaxed_in": "r²SCAN+rVV10", "starting_structure": "a calculated one from the Alexandria database"}, "values": {"is_altermagnet": false, "largest_spin_moment_within_a_sphere_μB": 1.02}, "ground_state": {"method": "r²SCAN+rVV10", "program": "dft", "energy_above_hull_meV_per_atom": 15, "magnetic_order": "antiferromagnetic", "kind_of_order_is_decided_in_this_method": false}, "notes_on_the_results": {"notes": ["In the calculated order, spins are opposed in all of the Ce1–Ce1 pairs at 4.34 Å and in all of the Ce2–Ce2 pairs at 4.34 Å. An element's sites are numbered as they come in the structure. The real crystal's pattern can be another.", "It isn't an altermagnet, since a translation takes one spin's atoms to the other's, which makes the two spins' bands the same at every k-point. None of the orders that were searched is one.", "The remaining notes are on the crystal's structure and ground state.", "The magnetic order is undecided, since the lowest states are too close to rank with confidence.", "The gap depends on the order: in r²SCAN+rVV10 and on the same k-points, another state, with a net moment of 2.0 μB per formula unit, has a gap that is 0.07 eV narrower.", "Beside the open 4f shell of trivalent Ce, the gap in r²SCAN+rVV10 usually opens at the 4f levels, and one of this size was typically a third of HSE06's in our tests."]}}